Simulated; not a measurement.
{"formula": "La4PTe3", "space_group": "Cmmm", "property": "Bader charges", "method": {"name": "r²SCAN+rVV10, with Bader's analysis of the density", "program": "our DFT code", "known_error": "In our tests on over 100 crystals, our DFT code's and VASP's mean charges of an element differed by 0.01 e in the median, and by about 0.3 e at most, in perchlorates, where our DFT code's match a calculation with all the electrons."}, "notes": ["Sites are numbered by element in the order of the structure's list, and are given only where an element's atoms differ by 0.05 e or more.", "A Bader charge is not an oxidation state: in a salt it's usually smaller, and in an alloy it also counts how the atoms share the space.", "Our own script averages the atoms' charges, and gives any maximum of the density on a bond between two like atoms of a non-metal or metalloid to those atoms.", "Electrons between the atoms, as in an electride, count as an atom's unless the density has a maximum there.", "The values leave out spin–orbit coupling."], "structure": {"cell": {"a": 9.12, "b": 12.735, "c": 4.442}, "sites": [["La", "4g", 0.2788, 0, 0], ["La", "4j", 0, 0.267, 0.5], ["P", "2c", 0.5, 0, 0.5], ["Te", "2d", 0, 0, 0.5], ["Te", "4e", 0.25, 0.25, 0]], "relaxed_in": "r²SCAN+rVV10", "starting_structure": "a calculated one from the Alexandria database"}, "values": {"mean_charges_e": {"La": 1.54, "P": -1.96, "Te": -1.4}, "charges_of_unlike_sites_e": {"Te1": -1.35, "Te2": -1.43}, "mean_basin_volumes_Å3": {"La": 24.2, "P": 33.9, "Te": 42.4}}, "ground_state": {"method": "r²SCAN+rVV10", "program": "our DFT code", "energy_above_hull_meV_per_atom": 6, "magnetic_order": "none"}, "run_times": {"this_property": ["Our DFT code, r²SCAN+rVV10 single point with Bader charges (8 atoms, 336 k-points): 84 s on 4 vCPUs (Intel Xeon)."]}}